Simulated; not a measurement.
{"film": "amorphous Ga–Zn oxide (Ga:Zn = 1:1)", "defect": "a doubly ionised oxygen vacancy", "series": "Oxygen vacancies in whole cells of amorphous In–Ga–Zn oxides, from film to film", "method": "Plane-wave PAW DFT in our DFT code, at the one k-point (¼, ¼, ¼) and at the film's own fixed lattice. r²SCAN found the structures, with the middle of a smooth cutoff at 330 eV in the searches and then at 540 eV. HSE06, DD-PBE0 and HISS are single points at those structures, at 510 eV. DD-PBE0 has 1/ε∞ = 0.306 of exact exchange, by the film's calculated ε∞, and HISS is a double range-separated hybrid. An even number of electrons was relaxed without spin, and then tested for a lower magnetic state in r²SCAN, but not in the hybrids. \"HSE06, relaxed\" has each structure converged again in HSE06. The search alone was at the k-point (½, ½, ½). A site is named by the metals about its O in the perfect film. A vacancy's site is the O's place that is left over when all O are matched to those by the least movement. The vacancy was relaxed at every O, and again with each near O halfway into it. Further starts came from a learned potential, which relaxed nine hard shakes at every O, and annealed the 16 lowest sites for 16 ps at up to 900 K. The neutral vacancy was relaxed at every O and about the lowest ionised forms, with metals drawn together, but had no anneal of its own, which may raise the level. A neutral form counts only if it keeps its electrons, though one that gives them to the conduction band may lie lower. A minimum or a hop wasn't kept if its atoms that move over 0.5 Å (16 or more, for a neutral form) form a chain across the cell, and so join their own images. A glass can relax for good when it's disturbed. So at low or limiting minima the defect was undone and the film relaxed, and any gain of over 0.05 eV was added back there, and at each minimum that is nearer to that film than to the first. That test can miss a gain, so a low site may still owe some of its depth to one. It can also find a gain that a form hadn't taken, which puts that form too high. A vacancy's O was put back in its own place and in other holes, 24 of them for the lowest sites. A minimum's chain across the cell was counted from the first film. But once the search had ended, up to two refused minima of charge +2 were tested further, if they lay over 0.05 eV under the lowest and had no chain as counted from a film that had relaxed for good. Each was kept if it stayed that low after more tests for a gain, and also after allowing for its change against plain vacancies in a cell four times as large. A gain that those tests found was also added back at any kept minimum that is nearer to its film than to every earlier one. The table's energies are r²SCAN single points at 540 eV on the search's structures. An O's lowest minimum may also be one that the search for hops came upon, and the low sites were searched hardest. The cell's lowest were relaxed again at 540 eV. A linear fit of ours, of the hybrids' energies to interatomic distances, then picked any further minima of charge +2 that a hybrid might put under the lowest, and up to three of those were converged too. One was passed over if it lay in another relaxed film, or if its own or a neighbour's undoing showed a gain in r²SCAN, or by that fit one of over half its depth in a hybrid. No value is the fit's. A formation energy has the Fermi level at the same method's conduction edge, with the atoms at rest, counts O from ½O₂ and H from ½H₂, and has Kumagai and Oba's correction for a charge's images, as the mean over the cell's converged structures at that charge. The level is the Fermi level at which the lowest forms that were found at the two charges tie, wherever they lie in the cell. It's counted from that edge, so one in the gap is negative. Lengths, charges and harmonic wavenumbers are r²SCAN's. In, Ga and Zn count as bonded to O within 2.65, 2.35 and 2.5 Å, and to H within 2.45, 2.2 and 2.25. A bond to O is broken or made if it passes that by 0.15 Å on both sides.", "film's_making": "The film is modelled by 8 cubic, periodic and stoichiometric cells of 162 atoms, with no surface and no hydrogen of their own. A learned potential cooled each from a melt, at 10 K/ps from 1,900 to 700 K, at no pressure. r²SCAN relaxed the cells to zero pressure, though a cube keeps a shear stress of about 1 GPa, and aged them: it put a vacancy (neutral, and +2) or a proton at each O, or a hydride beside each metal atom, relaxed, undid that and relaxed again, and kept any form that was over 0.04 eV lower with no O–O or metal–metal bond. A wider search can still find lower ones. A sputtered or ALD film isn't made so, and its structure may differ.", "known_errors": "In six cells of different compositions, r²SCAN's search for the ionised vacancy went on with more starts at every O, about 65% more hops and a longer anneal at 1,000 K, which lowered the lowest site in two, by 0.05 and 0.15 eV (2 and 10% of the long-range barrier). None of those cells was of lowered density. A minimum that is nearer to several relaxed films than to the first takes the greatest of their gains, which may be too much. At the search's own sites every method takes r²SCAN's gain, which the lowest has in about a third of the cells. Some of a site's depth in a hybrid may be a gain of the film's that r²SCAN lacks. The remaining tests were of defects at single sites in such films. Forms in five compositions were relaxed again in cells eight times as large, in r²SCAN at the lower cutoff and with no new search. Some bare vacancies then gave their electrons to the band, and fell by 0.4 to 1.5 eV (30% of r²SCAN's gap or more), so the small cell can hold forms that a film wouldn't. They were all three neutral ones whose filled level lay within 0.3 eV of the conduction edge, three of 13 from there to 0.7, and seven of nine at +1 within 0.6, but none of 13 deeper forms. With electrons kept at the defect, 39 levels moved by 0.05 eV (root mean square; 4% of that gap), and 81 formation energies by 0.06, but 20 others, in which more than five atoms move over 0.5 Å, by 0.18 (15%). At the same structures, 16 r²SCAN levels differed in VASP by 0.04 eV, and 40 formation energies by 0.07 (root mean squares; 3 and 5% of the gap). From each method's conduction edge, 29 levels lay on average 0.57 eV higher in r²SCAN than in the RPA with G₀W₀'s edge, and 0.40 higher in HSE06 (19 and 14% of G₀W₀'s gap). DD-PBE0's and HISS's differed from the RPA's by 2 and 5% of it (root mean squares), though their gaps are 17% wider.", "lab_check": "We found no measured thermodynamic level or formation energy of this defect in an amorphous film, so those and their trends with composition are unchecked. In crystalline ZnO, each method makes the vacancy deep, with no stable +1 charge, as is observed. Its filled level's depth there was 32% (1.0 eV) less than its absorption peak's energy in HSE06, which misses our bar of 0.8 eV, and 9 to 11% less in DD-PBE0 and HISS. With no bar set, 53 neutral vacancies' filled levels in amorphous InGaZnO₄ were compared with the mean optical depths of states in two sorts of transistor, which were put down to vacancies only by comparison with DFT. On average HSE06's were 17 and 31% too shallow, DD-PBE0's 36 and 13% too deep, and HISS's within 15%. HSE06's gap of amorphous InGaZnO₄ is 21% under measured ones, and DD-PBE0's and HISS's are 8 to 9% over.", "cell": {"name": "cell 7", "atoms": "Ga36 Zn36 O90", "side_Å": 12.69, "film's_density_g/cm³": 5.17, "defects_per_cm³": "5e+20"}, "table_in_r²SCAN": {"columns": "the O that was taken out and its metals; after a plain relaxation, the O whose place is vacant, the furthest move of an atom in Å and the energy; and the energy of the lowest minimum that was found with the first O's place vacant. Energies are in eV, over the table's lowest.", "rows": ["72 Ga2Zn2 72 1.2 1.49 1.42", "73 Zn4 73 1.3 0.85 0.53", "74 Ga2Zn 74 1.2 2.53 2.30", "75 Ga2Zn 75 1.4 2.31 2.12", "76 Ga2Zn2 157 2.5 1.72 2.54", "77 GaZn3 77 1.2 2.28 2.28", "78 Ga2Zn 78 1.3 0.78 0.78", "79 Ga2Zn 79 0.6 2.80 2.68", "80 GaZn2 80 0.5 3.16 2.91", "81 Ga2Zn2 81 0.8 1.78 1.20", "82 GaZn2 151 1.8 1.15 1.01", "83 GaZn3 114 2.4 0.74 none", "84 GaZn3 84 0.6 2.86 2.48", "85 GaZn3 85 1.8 1.76 1.38", "86 GaZn2 86 1.5 1.12 1.12", "87 GaZn2 87 1.1 1.84 1.61", "88 GaZn2 88 0.6 2.35 1.69", "89 Ga2Zn 89 1.3 2.05 2.05", "90 Ga2Zn 90 1.1 2.18 2.18", "91 GaZn2 91 1.3 1.27 1.27", "92 Ga3 92 1.2 1.11 0.95", "93 Ga2Zn 93 1.1 1.42 1.42", "94 Ga2Zn 94 1.2 2.50 1.39", "95 GaZn3 95 0.9 1.51 0.95", "96 Ga2Zn 96 1.0 1.85 1.66", "97 Ga2Zn 97 1.4 2.26 1.41", "98 Ga2Zn 98 1.3 2.09 1.98", "99 Ga2Zn 99 0.9 1.91 1.04", "100 Ga2Zn 100 0.6 3.88 3.47", "101 Ga3 101 0.9 3.19 3.19", "102 Ga2Zn 102 1.0 2.11 2.11", "103 Ga2Zn2 103 1.2 1.51 1.51", "104 Ga2Zn 104 0.9 0.72 0.00", "105 GaZn2 105 2.2 1.94 1.94", "106 Zn4 114 2.0 0.74 1.61", "107 Ga2Zn 107 0.6 3.59 3.44", "108 GaZn3 108 0.9 2.37 1.83", "109 GaZn2 143 2.0 0.70 2.75", "110 Ga2Zn 110 0.8 1.93 1.58", "111 GaZn2 111 1.1 2.03 1.76", "112 Ga2Zn 81 1.9 2.15 none", "113 Ga2Zn 113 1.1 1.94 1.70", "114 Zn4 114 0.8 0.74 0.72", "115 Ga2Zn 115 1.1 2.01 2.01", "116 Ga2Zn 116 1.5 2.88 2.88", "117 GaZn2 159 2.5 1.01 none", "118 Ga2Zn 118 1.2 1.60 1.60", "119 Ga3 119 1.4 2.36 2.36", "120 Ga3 120 1.0 3.46 3.24", "121 Ga3 121 1.1 1.78 0.83", "122 Ga2Zn 122 1.0 2.58 2.58", "123 Ga3 123 0.9 2.07 2.07", "124 Ga2Zn 124 1.2 3.03 3.03", "125 GaZn3 125 0.7 3.03 2.25", "126 Ga2Zn 126 1.2 1.69 1.69", "127 GaZn3 84 1.7 2.48 none", "128 Ga2Zn 128 0.7 1.86 1.65", "129 GaZn2 129 1.3 1.17 0.60", "130 GaZn3 130 0.9 2.48 1.70", "131 Ga2Zn2 123 2.8 2.07 none", "132 Ga2Zn 132 1.6 2.21 2.21", "133 Ga3 104 2.1 0.68 0.58", "134 GaZn2 134 0.9 1.88 1.21", "135 GaZn2 135 1.6 2.34 2.22", "136 GaZn3 136 1.3 1.60 0.90", "137 GaZn3 137 0.6 1.85 1.85", "138 GaZn2 138 0.8 2.06 0.59", "139 Ga2Zn 139 1.1 2.40 2.40", "140 GaZn3 140 0.8 2.64 2.51", "141 GaZn2 141 1.6 1.30 1.30", "142 GaZn3 142 1.2 1.34 1.25", "143 Ga2Zn 143 1.1 0.70 0.66", "144 Ga3 144 1.1 1.95 1.17", "145 Ga2Zn 151 1.6 0.80 1.91", "146 Ga2Zn 146 1.1 2.76 2.37", "147 GaZn3 147 0.9 2.18 1.78", "148 GaZn3 148 0.7 1.43 1.04", "149 Ga2Zn 141 1.5 2.22 2.21", "150 Zn4 150 0.9 1.79 1.68", "151 Ga2Zn2 151 0.8 1.08 0.19", "152 Ga2Zn2 152 0.7 1.82 1.76", "153 Ga2Zn 153 0.9 2.74 2.24", "154 Ga3 81 1.6 1.98 none", "155 Ga2Zn 155 1.1 1.87 1.68", "156 Ga2Zn 156 1.3 2.84 2.74", "157 Ga2Zn2 157 0.6 1.72 1.40", "158 GaZn2 158 1.0 2.21 2.21", "159 Ga2Zn2 159 0.9 1.51 0.83", "160 Ga2Zn2 160 0.5 2.02 0.97", "161 Ga2Zn2 161 1.2 1.01 1.01"], "after_a_plain_relaxation": {"mean_eV": 1.93, "standard_deviation_eV": 0.71, "mean_by_metals_eV": {"Zn4": "1.03 at 4 sites", "Ga2Zn2": "1.61 at 11 sites", "GaZn2": "1.72 at 16 sites", "GaZn3": "2.04 at 15 sites", "Ga3": "2.06 at 9 sites", "Ga2Zn": "2.15 at 35 sites"}}}, "cell's_gap_eV": {"r²SCAN": 1.85, "HSE06": 3.09, "DD-PBE0": 4.35, "HISS": 3.98, "HSE06, relaxed": 3.12}, "lowest_at_charge_+2": [{"site": "O 104 (Ga2Zn)", "its_metals_in_the_perfect_film_(and_how_many_O_each_has)": "Ga at 1.83 Å (4 O), Ga at 1.88 Å (4 O), Zn at 2.02 Å (4 O)", "film's_change": {"furthest_move": "Ga by 1.29 Å", "move_over_0.5_Å": "4 Ga, 2 Zn and 7 O", "bonds_broken": "2 Ga–O and 4 Zn–O", "bonds_made": "4 Ga–O and 3 Zn–O"}, "atoms_within_3.5_Å_xyz": "Ga 1.64 0.23 -1.04; O 1.54 -1.36 -0.09; O 0.01 0.77 -1.96; O 1.87 1.44 0.31; Zn 0.31 2.12 1.29; O -1.30 -1.90 -1.13; Ga 0.15 -2.57 -0.11; Ga -1.50 -0.27 -2.07; O -2.76 0.34 -0.91; O -0.25 3.13 -0.28; O -1.01 1.70 2.61; Ga -0.28 2.67 -2.01; Zn -3.18 -1.37 -0.17", "formation_energy_eV": {"r²SCAN": 2.89, "HSE06": 3.28, "DD-PBE0": 4.36, "HISS": 4.14, "HSE06, relaxed": 3.31}}, {"site": "O 104 (Ga2Zn)", "its_metals_in_the_perfect_film_(and_how_many_O_each_has)": "Ga at 1.83 Å (4 O), Ga at 1.88 Å (4 O), Zn at 2.02 Å (4 O)", "film's_change": {"furthest_move": "Zn by 1.97 Å", "move_over_0.5_Å": "5 Zn, 5 Ga and 7 O", "bonds_broken": "3 Ga–O and 7 Zn–O", "bonds_made": "5 Ga–O and 6 Zn–O"}, "atoms_within_3.5_Å_xyz": "Ga 1.64 0.20 -1.01; O -0.03 0.75 -1.85; O 1.55 -1.40 -0.08; O 1.91 1.39 0.33; Zn 0.31 2.03 1.34; Ga -1.53 -0.33 -2.01; Ga 0.13 -2.57 -0.09; O -1.24 -1.94 -1.18; O -1.05 1.50 2.48; O -0.20 3.15 -0.21; Ga -0.29 2.64 -1.92; O -2.99 0.51 -1.32", "formation_energy_eV": {"r²SCAN": 3.07, "HSE06": 3.51, "DD-PBE0": 4.64, "HISS": 4.45, "HSE06, relaxed": 3.53}}], "lowest_at_charge_0,_from_210_starts": [{"site": "O 136 (GaZn3)", "trapped_electrons": {"of_the_highest_filled_level": "Zn with 3 O has 24% (and gains 0.47 e), Ga with 3 O has 23% (and gains 0.69 e)", "closest_of_those_metals": "Zn–Ga at 2.37 Å, against 3.05 in the perfect film"}, "film's_change": {"furthest_move": "O by 0.89 Å", "move_over_0.5_Å": "1 O", "bonds_made": "1 Zn–O"}, "atoms_within_3.5_Å_xyz": "Ga 0.35 -0.06 1.58; Zn 1.50 0.84 -0.29; O -1.20 -1.10 1.08; Zn -0.61 -2.09 -0.79; Zn -2.45 0.05 -0.49; O 1.13 1.55 -2.08; O 0.29 -1.34 -2.47; Ga -0.09 0.38 -2.92; O -1.75 0.99 -2.26; O 1.63 -1.45 2.10; O -0.23 1.02 3.08; O -2.84 1.42 0.77; O 3.14 -0.35 -0.84; O -2.50 -1.70 -1.26; O 0.65 -3.30 0.08", "formation_energy_eV": {"r²SCAN": 3.14, "HSE06": 3.04, "DD-PBE0": 3.16, "HISS": 3.45, "HSE06, relaxed": 3.03}}, {"site": "O 104 (Ga2Zn)", "trapped_electrons": {"of_the_highest_filled_level": "Ga with 3 O has 20% (and gains 0.68 e), Ga with 3 O has 17% (and gains 0.51 e)", "closest_of_those_metals": "Ga–Ga at 2.39 Å, against 3.10 in the perfect film"}, "film's_change": {"furthest_move": "Zn by 0.45 Å", "bonds_made": "2 Zn–O"}, "atoms_within_3.5_Å_xyz": "Ga -0.82 -0.01 -1.23; Ga 1.48 0.04 -0.59; O 1.72 -1.68 0.13; Zn 0.34 2.09 1.25; O 2.02 1.34 0.60; O -1.23 -1.93 -1.02; Ga 0.19 -2.69 0.00; O -2.56 0.36 -0.79; O -0.35 2.84 -0.44; O -0.43 0.92 -2.90; O -1.04 1.70 2.52; O 2.44 0.39 -2.16; Zn -3.12 -1.40 -0.33", "formation_energy_eV": {"r²SCAN": 3.23, "HSE06": 3.03, "DD-PBE0": 3.12, "HISS": 3.35, "HSE06, relaxed": 3.03}}], "level_(+2/0)_from_the_conduction_edge_eV": {"r²SCAN": 0.12, "HSE06": -0.12, "DD-PBE0": -0.62, "HISS": -0.39, "HSE06, relaxed": -0.14}, "methods_agree_on_its_sign": false, "notes": ["The defect was undone at 36 minima of charge +2, and the film gained under 0.05 eV at each."], "run_times": ["rough r²SCAN relaxations of a search, in our DFT code, 107 runs (161 to 162 atoms): 8 to 58 s each on one H200.", "rough r²SCAN relaxations of a search, in our DFT code, 4 runs (161 atoms): 12 to 30 s each on one H100.", "relaxations with a learned potential, and not DFT, 2 runs (161 atoms): 74 to 79 s each on one shared H100.", "anneals by molecular dynamics, and relaxations with a learned potential, and not DFT, 2 runs (161 atoms): 294 to 385 s each on one shared H100.", "r²SCAN single points at the search's sites, with the search for lower states, in our DFT code, 6 runs (161 atoms): 64 to 75 s each on one H200.", "rough r²SCAN relaxations of a search, in our DFT code, 7 runs (161 atoms): 354 to 534 s each on 4 vCPUs (AMD EPYC, Intel Xeon).", "r²SCAN relaxation and single point, in our DFT code, 2 runs (161 atoms): 164 to 239 s each on 8 vCPUs (AMD EPYC).", "single points in HSE06, DD-PBE0, HISS, with the search for lower states, in our DFT code, 3 runs (161 atoms): 35 to 37 s each on one H100.", "HSE06 relaxation and single point, in our DFT code, 2 runs (161 atoms): 21 s each on one H100.", "r²SCAN relaxation and single point, in our DFT code, 5 runs (161 to 162 atoms): 11 to 15 s each on one H200.", "single points in HSE06, DD-PBE0, HISS, with the search for lower states, in our DFT code, 8 runs (161 to 162 atoms): 33 to 39 s each on one H200.", "HSE06 relaxation and single point, in our DFT code, 5 runs (161 to 162 atoms): 17 to 20 s each on one H200.", "single points in r²SCAN, HSE06, DD-PBE0, HISS, with the search for lower states, in our DFT code (162 atoms): 113 s on one H200.", "single points in HSE06, with the search for lower states, in our DFT code (162 atoms): 30 s on one H200.", "the whole cell's rough r²SCAN force constants, by finite differences, in our DFT code, 9 runs (161 atoms): 94 to 114 s each on one H200.", "r²SCAN saddle search and single point, in our DFT code, 5 runs (161 atoms): 12 to 16 s each on one H200.", "HSE06 saddle search and single point, in our DFT code, 3 runs (161 atoms): 20 to 25 s each on one H200.", "HSE06 saddle search and single point, in our DFT code (161 atoms): 21 s on one H100.", "single points in HSE06, DD-PBE0, HISS, with the search for lower states, in our DFT code (161 atoms): 653 s on 16 vCPUs (AMD EPYC).", "HSE06 saddle search and single point, in our DFT code (161 atoms): 440 s on 16 vCPUs (AMD EPYC).", "the molecule O₂ in each method, in our DFT code (2 atoms): 79 s on one H200."]}